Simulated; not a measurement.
{"formula": "La2Si2O7", "space_group": "P-1", "property": "point defect", "of": {"defect": "Cl on O's site", "site": ["O", "2i", 0.0608, 0.9817, 0.1499]}, "method": {"name": "r²SCAN supercell at one k-point, searched from several starting structures in PBEsol, relaxed in VASP, given its energies by single points in our DFT code, corrected for its size, and set against HSE06's band edges, with VASP's changes of energy in a larger supercell of 176 atoms", "program": "VASP 6.6.1 for the supercells' structures, with our DFT code for their energies, our DFT code for the band edges and the permittivity, and pydefect 0.10.1 for the correction", "known_error": "Twenty donors' levels were 0.15 eV from measured ones on average, but the seven deeper than 0.1 eV were 0.4 off and the worst 1.4; formation energies were 0.5 eV off for Schottky and Frenkel pairs, nearly all in halides, and a like calculation of neutral oxygen vacancies was 0.8 eV off; those tests had no larger supercell. All those tests but the oxygen vacancies' had VASP's energies for the supercells, and not our DFT code's. The cells weren't relaxed again in our DFT code, which would usually change the energies only slightly."}, "notes": ["Only the nearest neighbours are listed, so longer bonds may be left out. An element's sites are numbered in the order in which the structure lists them. HSE06 often makes so wide a gap too narrow, by a few tenths of an eV or, in the widest, by over 2 eV, so levels may lie further from one edge or both than is given, and one just inside the true gap may be missed. The edges' error also passes into the formation energies of charged states, and of those with a shallow or localised carrier.", "The remaining notes are on the crystal's structure and ground state.", "The gap in r²SCAN is typically 20 to 30% too narrow, by our tests."], "caution": "Some of these results are doubtful; see the notes after them.", "values": {"host_band_gap_eV": 6.84, "stable_charges": [1, -1], "transition_levels": [{"charges": "+1/-1", "above_valence_band_eV": 4.71, "below_conduction_band_eV": 2.13}], "formation_energy_with_fermi_level_at_valence_band_top_eV": {"+1": -2.39, "-1": 7.03}, "formation_energy_with_fermi_level_in_mid_gap_eV": 1.03, "growth_for_these_energies": {"favours_the_defect": "most", "chemical_potentials_from_elements_at_0_K_eV": {"Cl": -2.82, "O": -4.53}, "in_equilibrium_with": ["elemental Si", "solid SiO₂ from the Materials Project", "solid La₃Si₂O₈Cl from the Materials Project"]}}, "structure": {"cell": {"a": 6.82, "b": 6.875, "c": 12.517, "alpha": 82.84, "beta": 88.3, "gamma": 88.88}, "sites": [["La", "2i", 0.0809, 0.3337, 0.1558], ["La", "2i", 0.2377, 0.7152, 0.3517], ["La", "2i", 0.3226, 0.2631, 0.8615], ["La", "2i", 0.3692, 0.8671, 0.6394], ["Si", "2i", 0.1625, 0.8141, 0.0885], ["Si", "2i", 0.1634, 0.1942, 0.4118], ["Si", "2i", 0.2268, 0.3956, 0.6068], ["Si", "2i", 0.4302, 0.7844, 0.8962], ["O", "2i", 0.0037, 0.3266, 0.9517], ["O", "2i", 0.0182, 0.8663, 0.6546], ["O", "2i", 0.0608, 0.9817, 0.1499], ["O", "2i", 0.0766, 0.4155, 0.7086], ["O", "2i", 0.0926, 0.2832, 0.5242], ["O", "2i", 0.2937, 0.6384, 0.8385], ["O", "2i", 0.2974, 0.3521, 0.3363], ["O", "2i", 0.2995, 0.9035, 0.9827], ["O", "2i", 0.3035, 0.5971, 0.5423], ["O", "2i", 0.3085, 0.67, 0.1655], ["O", "2i", 0.3072, 0.0053, 0.447], ["O", "2i", 0.3804, 0.3151, 0.045], ["O", "2i", 0.4026, 0.2505, 0.6531], ["O", "2i", 0.4886, 0.9621, 0.8039]], "relaxed_in": "r²SCAN", "starting_structure": "a measured one from the Crystallography Open Database"}, "ground_state": {"method": "r²SCAN", "program": "our DFT code", "energy_above_hull_meV_per_atom": 0, "magnetic_order": "none"}, "notes_on_the_results": {"notes": ["Charges from +1 to −1 were calculated, in a supercell of 88 atoms whose images lie 9.6 Å apart. There, at one mean-value k-point, away from Γ, VASP relaxed 34 defect structures with PBEsol, and then, with r²SCAN, the best at each charge that the defect held. A relaxation stops, often at its first step in the second functional, once it is predicted to gain under 4 meV more in the first or 8 meV in the second, and that gain is counted. One that runs out of steps may have up to 50 meV left. The size correction (after Kumagai and Oba) uses a static permittivity of 12.8 to 15.3 by axis. Each of three sites of O had its own search through the charges. The numbers here are for the site O3, on which the defect costs least in r²SCAN, to within 0.05 eV, at a charge of −1. Of the 14 sites that O has, only three were calculated.", "Aligned by the mean electrostatic potential, HSE06's valence-band top lies 0.76 eV below r²SCAN's, and its conduction-band bottom 0.64 eV above r²SCAN's, whose gap is 5.44 eV with the supercell's settings. Unless it is said below, a deep level stays put while those edges move, so its depth changes by that edge's shift.", "The formation energies and levels are from single points in our DFT code with r²SCAN, at the same k-point, on the structures that VASP relaxed: the perfect cell's and the defect's at charges of +1, 0 and −1. The elements' energies are our DFT code's too, as the chemical potentials are. The structures, the spins, the orbitals that decide which states count and the changes in the larger supercell are VASP's. So are r²SCAN's own gap and band edges above. Any other structure's energy is VASP's, plus the two codes' difference at the nearest of those charges.", "With r²SCAN, VASP also relaxed the states that are stable or nearly so in a larger supercell, of 176 atoms whose images lie 13.8 Å apart, and corrected them likewise. That changed their energies by −0.04 eV at +1, −0.02 eV at 0 and +0.02 eV at −1. The results include those changes, while the structures and any other state's energy are the first cell's. Counting from the valence-band top, the first cell alone gave (+1/−1) at 4.68 eV.", "The level (+1/−1) takes more than one electron at once (negative U), and there the charge 0 lies 1.18 eV higher.", "At a charge of +1, it has 1 Si at 2.09 Å and 1 La at 2.85 Å, where O had 1 Si at 1.60 Å and 1 La at 2.44 Å, and lies 0.3 Å off the site. At a charge of −1, it has 6 O at 2.58 to 3.13 Å, 4 La at 2.80 to 3.02 Å and 1 Si at 2.97 Å, where O had 1 Si at 1.60 Å, 2 La at 2.44 to 3.18 Å and 3 O at 2.65 to 3.04 Å, and lies 1.2 Å off the site, and one O atom has moved 1.4 Å towards the defect's site.", "Much of the conduction-band bottom lies on La, whose 4f levels r²SCAN misplaces, so the defect's levels are less sure than usual.", "The levels on the other sites are only for information, and are from r²SCAN's energies in the first supercell, counted from HSE06's valence-band top. On O12 it costs 0.88 eV more in mid-gap, and has (+1/−1) at 5.28 eV. On O8 it costs 2.25 eV more in mid-gap, and has (+1/−1) at 4.80 eV, though that isn't settled. On O8 the levels aren't settled, since at a charge of 0 a run didn't finish or didn't settle. So a lower state on another site may have been missed.", "With the Fermi level at the valence-band top, the formation energy is 3.50 eV at a charge of 0. By these runs that charge is never stable.", "Cl₂ and O₂ are taken as no richer than at 1000 K and 1 bar, and all else is at 0 K. With the Fermi level less than 2.39 eV above the valence-band top its energy is below zero, so it would form until it had pushed the Fermi level back. The supercell's shape and volume were held, and the strain around this Cl reaches its images, so the formation energies may be too high or too low."]}, "run_times": {"this_property": ["Our DFT code, r²SCAN single point, 5 runs: from 23 s (88 atoms, 1 k-point, charged cell) to 1.8 min (88 atoms, 1 k-point, spin-polarised) on 4 vCPUs (Intel Xeon), summing to 3.7 min.", "Our DFT code, HSE06 single point with band energies (44 atoms, 12 k-points, bands at 8 k-points): 15 min on 16 vCPUs (AMD EPYC).", "Our DFT code, r²SCAN single point with band energies (44 atoms, 36 k-points, bands at 4 k-points): 16 s on 16 vCPUs (AMD EPYC).", "Our DFT code, r²SCAN DFPT Γ-point phonons, permittivity and Born charges with their ground state (44 atoms, 16 k-points, further k-points of its own for the field's response): 1.8 min on 16 vCPUs (AMD EPYC).", "pydefect, finite-size charge corrections, 47 runs: 2 to 6 s each on 4 vCPUs, summing to 2.1 min.", "Its runs, timed or not, include those on the perfect crystal, and any on an element, but not those behind its hull of competing phases."]}}